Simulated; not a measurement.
{"formula": "Cd4Te2SeS", "space_group": "I-42m", "property": "lattice thermal conductivity", "of": {"temperature_K": 300}, "method": {"name": "the phonons' Boltzmann equation with three-phonon, four-phonon and isotope scattering, and wave-like tunnelling between branches, on forces from r²SCAN+rVV10", "program": "The DFT code, phono3py 4.13 and FourPhonon 1.3, with our own scripts for the force constants", "known_error": "In our test of r²SCAN near 300 K on 44 crystals that are bonded in three dimensions, it lay typically 13% above single crystals' measured values and 50% above polycrystals', and one in ten was off by a factor of 2."}, "notes": ["Te and Se are ordered here on sites with like surroundings, over which a real sample may mix them at random. The conductivity is the ordered model's. Scattering by disorder is left out, so the disordered alloy's may be several times lower, above all where it mixes unlike masses.", "The conductivity is a mean over directions, for the perfect lattice as it is at 0 K, whether or not that survives to this temperature.", "The force constants were fitted to the forces in 140 randomly displaced supercells, with Born charges found by perturbation theory with r²SCAN.", "The strongest bonds set the cubic forces' share, which says little of a loosely held atom.", "The carriers' medians are weighted by the heat that each mode carries, and that of the free path needn't be the product of the other two. These medians follow whichever modes still carry the heat, so more scattering can raise them.", "Branches are counted from the lowest at each wavevector.", "The phonons' mesh has 1,210 wavevectors, and a listed mode's share of the heat is that of all its equivalent wavevectors together. The modes nearest Γ also stand for the longer waves that the mesh misses, so their shares, and those of the lowest frequencies, depend on the mesh. The four-phonon rates are sampled at random, so the lifetime and share of a mode that is scattered mostly that way can be far off.", "Tunnelling between branches is in the conductivity, and is left out of the shares of the heat and of the medians.", "The grains' walls are taken to scatter every phonon. The values by axis within one grain have the bulk crystal's tunnelling.", "Wavevectors q are in the reciprocal axes of the conventional cell.", "The values leave out spin–orbit coupling.", "The remaining notes are on the crystal's structure and ground state.", "Without spin–orbit coupling, a narrow gap in r²SCAN+rVV10 of a compound of Sb, Te, Hg or Tl can be too wide as well as too narrow.", "With spin–orbit coupling a gap in r²SCAN+rVV10 is usually too narrow, so it needn't be nearer the real one than the gap without."], "caution": "Some of these results are doubtful; see the notes after them.", "structure": {"cell": {"a": 6.262, "c": 12.422}, "sites": [["Cd", "8i", 0.2426, 0.2426, 0.3871], ["Te", "4d", 0, 0.5, 0.25], ["Se", "2a", 0, 0, 0], ["S", "2b", 0, 0, 0.5]], "relaxed_in": "r²SCAN+rVV10", "starting_structure": "a calculated one from the Alexandria database"}, "values": {"conductivity_W_per_m_K": 3.3, "conductivity_by_axis_W_per_m_K": {"a": 3.4, "b": 3.4, "c": 3.0}, "isotopically_pure_conductivity_W_per_m_K": 3.3, "conductivity_in_100_nm_grains_W_per_m_K": 1.7, "conductivity_by_axis_within_one_100_nm_grain_W_per_m_K": {"a": 1.8, "b": 1.8, "c": 1.4}, "frequency_below_which_heat_is_carried_in_100_nm_grains_cm-1": {"50%": 32, "90%": 87}, "percent_of_heat_by_the_lowest_three_branches_in_100_nm_grains": 58, "lattice_thermal_diffusivity_mm2_per_s": 2.5, "isochoric_heat_capacity_MJ_per_m3_K": 1.31, "heat_carriers": {"median_free_path_nm": 98, "median_speed_km_per_s": 1.7, "median_lifetime_ps": 59, "percent_of_heat_capacity_that_carries_half_the_heat": 0.62}, "frequency_below_which_heat_is_carried_cm-1": {"50%": 23, "90%": 64}, "percent_of_heat_by_frequency_cm-1": {"0 to 10": 12, "10 to 20": 29, "20 to 30": 28, "30 to 40": 10, "40 to 50": 7, "50 to 60": 4, "60 to 70": 2, "70 to 80": 2, "80 to 90": 2, "over 90": 5}, "percent_of_heat_by_branch": {"1": 28, "2": 27, "3": 22, "4": 1, "5": 2, "6": 3, "7 to 24": 16}, "modes_that_carry_the_most_heat": [{"branch": 3, "at": "q = (1/11, 0, 0)", "equivalent_wavevectors": 4, "frequency_cm-1": 16, "speed_km_per_s": 3.3, "lifetime_ps": 180, "percent_of_heat": 5.9}, {"branch": 3, "at": "q = (0, 0, 1/5)", "equivalent_wavevectors": 2, "frequency_cm-1": 18, "speed_km_per_s": 3.2, "lifetime_ps": 210, "percent_of_heat": 4.0}, {"branch": 3, "at": "q = (1/11, 1/11, 0)", "equivalent_wavevectors": 4, "frequency_cm-1": 24, "speed_km_per_s": 3.4, "lifetime_ps": 130, "percent_of_heat": 4.0}, {"branch": 3, "at": "q = (1/11, 0, 1/5)", "equivalent_wavevectors": 8, "frequency_cm-1": 25, "speed_km_per_s": 3.3, "lifetime_ps": 58, "percent_of_heat": 3.6}, {"branch": 2, "at": "q = (1/11, 0, 0)", "equivalent_wavevectors": 4, "frequency_cm-1": 9, "speed_km_per_s": 1.7, "lifetime_ps": 350, "percent_of_heat": 3.2}, {"branch": 1, "at": "q = (1/11, 0, 0)", "equivalent_wavevectors": 4, "frequency_cm-1": 8, "speed_km_per_s": 1.7, "lifetime_ps": 350, "percent_of_heat": 3.2}, {"branch": 2, "at": "q = (1/11, 0, 1/5)", "equivalent_wavevectors": 8, "frequency_cm-1": 15, "speed_km_per_s": 1.9, "lifetime_ps": 130, "percent_of_heat": 2.7}, {"branch": 1, "at": "q = (2/11, 1/11, 1/5)", "equivalent_wavevectors": 16, "frequency_cm-1": 17, "speed_km_per_s": 1.7, "lifetime_ps": 88, "percent_of_heat": 2.2}], "heat_capacity_weighted_anharmonic_linewidth_percent_of_frequency": 2.8, "cubic_forces_at_classical_thermal_displacements_percent_of_harmonic": 24, "four_phonon_percent_of_heat_carrying_phonons_scattering": 29, "tunnelling_percent_of_conductivity": 3}, "ground_state": {"method": "r²SCAN+rVV10", "program": "dft", "energy_above_hull_meV_per_atom": 26, "magnetic_order": "none"}, "notes_on_the_results": {"notes": ["The conductivity would be 50% higher without four-phonon scattering, and 1% lower in the relaxation-time approximation.", "Our own correction for the longest sound waves, which phono3py's mesh samples poorly, gives 14% of the conductivity.", "Tunnelling isn't calculated again for the mean values without four-phonon scattering, with one isotope of each element and in grains, but is held at 0.10 W/(m K).", "By the fitted force constants, the lowest optical mode at Γ is 37 cm⁻¹, moving the atoms mostly perpendicular to c, with 71% of its kinetic energy on Cd, 17% on Te and 11% on Se; and the lowest mode of the waves that double the cell, at q = (1/2, 1/2, 0), is 27 cm⁻¹, moving the atoms mostly perpendicular to c, with 51% of its kinetic energy on Cd and 49% on Te. Under 40 cm⁻¹ the fit can be off by tens of cm⁻¹, and can hide a weak instability.", "A separate calculation of its harmonic spectrum, by frozen waves, found no imaginary mode at its own wavevectors."]}, "run_times": {"this_property": ["Drawing of randomly displaced supercells: 1 s on 4 vCPUs (AMD EPYC).", "r²SCAN+rVV10 single point, 128 runs: from 9 s (24 atoms, 12 k-points) to 48 s (40 atoms, 16 k-points) on 16 vCPUs (AMD EPYC), summing to 37 min.", "r²SCAN+rVV10 single point, 16 runs (24 atoms, 9 k-points): 25 to 32 s each on 4 vCPUs (AMD EPYC), summing to 7.9 min.", "r²SCAN DFPT permittivity and Born charges with their ground state (8 atoms, 5×5×5 k-mesh, 9×9×9 k-mesh for the density and further k-points of its own for the field's response): 2.9 min on 4 vCPUs (Intel Xeon 6975P-C).", "phono3py and FourPhonon, phonon Boltzmann transport with three-phonon scattering and randomly sampled four-phonon processes, after a fit of force constants to given forces (8 atoms, 1,210 three-phonon q-points): 2.5 min on 16 vCPUs (AMD EPYC).", "Together these used 11 vCPU-hours."]}}